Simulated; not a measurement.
{"material": "amorphous Sb₁₅Ge₉Se₇₆", "family": "chalcogenide glasses", "design": {"Ge": 9, "As": 0, "Sb": 15, "Si": 0, "Ga": 0, "chalcogens": {"Se": 100}}, "nominal_atomic_percent": {"Sb": 15, "Ge": 9, "Se": 76.0}, "method": "Two learned potentials were used, both NEPs fitted to r²SCAN-D3. The second is the first, fitted further with 1,739 structures of Sb with S, Se or Te. The first cooled 16 melts of about 400 atoms from 1400 K at 0.5 K/ps in LAMMPS. The second cooled 16 melts of about 400 atoms from 1400 K at 0.5 K/ps in LAMMPS. The melts were cooled under 0.1 GPa, which was then released. The density and the number density are the first potential's, at 300 K, over the 16 of its glasses that stayed amorphous. The neighbours are the second's, at 300 K, over the 16 of its own that stayed amorphous, and its density is given apart, as that hasn't been compared with measurements. The mean coordination counts an atom's neighbours, which lie within 1.18 times the sum of the covalent radii. The neighbours are counted in the same way. The rest are means over small cells of about 80 atoms, which the second potential quenched faster, at its own density. r²SCAN-D3 in the DFT code relaxed the atoms without spin, with the volume held, and HSE06 was run on the result. A gap lies between a cell's highest filled and lowest empty levels at Γ. The gap without tail states leaves about four orbitals per hundred atoms out of each band. The formation energy is from the elements' crystals, with no correction. The quench is many orders of magnitude faster than any real melt's, and the glass has no hydrogen or pores, so a deposited film may be denser or lighter. This composition may crystallise or unmix when it is really melted. The potentials' structures are approximate, which can leave the gaps a little too narrow, and the second's haven't been compared with measurements.", "check_against_measurements": {"summary": "This method's density was compared with 44 bulk chalcogenide glasses. It was 5% low on average and 12% low at worst, and a change between any two was off by 4.4% (root mean square). Between like glasses of one series it did no better than keeping the volume of an atom constant. The error follows the composition, for a reason that is unchecked. Ge–As–Se glasses with at most 25% Ge and at least 60% Se were 6 to 10% too light and GeS₂ 12%, while selenides with 33 to 40% Ge were within 2%, glasses with Ga within about 3%, and tellurides 0 to 5% too light. The number density is the same quantity over the known mean mass, so it has the same errors. No deposited film was compared, and nor was any gap, formation energy or coordination number.", "properties": {"density": {"bar": "met", "least_change_taken_as_resolved": "13%"}, "number density": {"bar": "met", "least_change_taken_as_resolved": "13%"}}}, "density_g_per_cm3": {"mean": 4.523, "standard_error": 0.008}, "atoms_per_nm3": {"mean": 32.112, "standard_error": 0.053}, "mean_coordination": {"mean": 2.353, "standard_error": 0.003}, "formation_energy_ev_per_atom": {"mean": -0.087, "standard_error": 0.001}, "r2scan_gap_ev": null, "r2scan_gap_without_tail_states_ev": {"mean": 1.659, "standard_error": 0.013}, "hse06_gap_ev": null, "hse06_gap_without_tail_states_ev": {"mean": 2.192, "standard_error": 0.015}, "each_glass_density_g_per_cm3": [4.552, 4.523, 4.506, 4.52, 4.487, 4.507, 4.487, 4.563, 4.577, 4.475, 4.566, 4.531, 4.535, 4.505, 4.524, 4.504], "neighbours": {"Ge": {"Sb": {"number": 0.005, "distance_angstrom": 2.648}, "Se": {"number": 3.995, "distance_angstrom": 2.389}}, "Sb": {"Ge": {"number": 0.003, "distance_angstrom": 2.648}, "Se": {"number": 3.075, "distance_angstrom": 2.646}}, "Se": {"Ge": {"number": 0.473, "distance_angstrom": 2.389}, "Sb": {"number": 0.607, "distance_angstrom": 2.646}, "Se": {"number": 0.934, "distance_angstrom": 2.362}}}, "small_cells": {"asked": 6, "relaxed": 6, "with_hse06": 6, "whose_relaxation_ended_early": 0, "with_crystalline_order": 0}, "second_potentials_density_g_per_cm3": {"mean": 4.387, "standard_error": 0.007}, "notes_on_the_results": {"why_null": "Values of r2scan_gap_ev and hse06_gap_ev that aren't known to be sound are left out."}, "run_times": ["the first learned potential's quench at 0.5 K/ps in LAMMPS, 4 melts to a run, 4 runs (400 atoms): 6,151 to 6,422 s each on 4 vCPUs (AMD EPYC).", "the second learned potential's quench at 0.5 K/ps in LAMMPS, 16 melts to a run: 7,215 s on 16 vCPUs (AMD EPYC).", "the second learned potential's quench of small cells in LAMMPS, 6 cells to a run: 109 s on 8 vCPUs (Intel Xeon).", "r²SCAN-D3 relaxation of the atoms in the DFT code, 6 cells to a run: 321 s on 16 vCPUs (AMD EPYC).", "HSE06 single point, 6 cells to a run: 295 s on 16 vCPUs (Intel Xeon).", "r²SCAN-D3 single point, 6 cells to a run: 85 s on 16 vCPUs (Intel Xeon)."]}